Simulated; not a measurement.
{"formula": "BaMgCdBi2", "space_group": "P3m1", "property": "band gap", "method": {"name": "HSE06, without phonons or spin–orbit coupling, but for the values that name the coupling", "program": "dft", "known_error": "In our tests on 27 semiconductors to which it gave under 1 eV, HSE06 missed the measured gap by 0.2 eV on average."}, "notes": ["The change that spin–orbit coupling makes to the gap is from HSE06 made self-consistent with it.", "In our tests on 16 gaps under 4 eV, HSE06 with the coupling was 0.2 eV narrower than measured on average, and it can be 1 eV narrower in an ionic crystal."], "caution": "Some of these results are doubtful; see the notes after them.", "values": {"band_gap_eV": 0.25, "gap_type": "direct", "valence_top_at": "Γ", "conduction_bottom_at": "Γ", "least_direct_gap_eV": 0.25, "band_gap_with_spin_orbit_eV": 0.0}, "structure": {"cell": {"a": 4.873, "c": 8.225}, "sites": [["Ba", "1a", 0, 0, 0], ["Mg", "1b", "1/3", "2/3", 0.3793], ["Cd", "1c", "2/3", "1/3", 0.6262], ["Bi", "1b", "1/3", "2/3", 0.7408], ["Bi", "1c", "2/3", "1/3", 0.2625]], "relaxed_in": "r²SCAN+rVV10", "starting_structure": "a calculated one from the Open Quantum Materials Database"}, "ground_state": {"method": "r²SCAN+rVV10", "program": "dft", "energy_above_hull_meV_per_atom": 0, "band_gap_eV": 0.11, "band_gap_with_spin_orbit_eV": 0.0, "magnetic_order": "none"}, "notes_on_the_results": {"notes": ["With the coupling, any gap is under 0.05 eV."]}, "run_times": {"this_property": ["HSE06 single point (5 atoms, 144 k-points): 18 s on 16 vCPUs (AMD EPYC).", "HSE06 single point with band energies, 3 runs (5 atoms, 144 k-points, bands at 4 k-points): 30 to 39 s each on 16 vCPUs (AMD EPYC), summing to 1.8 min.", "HSE06+SOC single point with band energies (5 atoms, 144 k-points, bands at 1 k-point): 3.2 min on 16 vCPUs (AMD EPYC).", "Together these used 84 vCPU-minutes."]}}